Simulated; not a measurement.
{"formula": "CaAgIn6", "space_group": "Cmmm", "property": "Bader charges", "method": {"name": "r²SCAN, with Bader's analysis of the density", "program": "our DFT code", "known_error": "In our tests on over 100 crystals, our DFT code's and VASP's mean charges of an element differed by 0.01 e in the median, and by about 0.3 e at most, in perchlorates, where our DFT code's match a calculation with all the electrons."}, "notes": ["A Bader charge is not an oxidation state: in a salt it's usually smaller, and in an alloy it also counts how the atoms share the space.", "Our own script averages the atoms' charges, and gives any maximum of the density on a bond between two like atoms of a non-metal or metalloid to those atoms.", "Electrons between the atoms, as in an electride, count as an atom's unless the density has a maximum there."], "values": {"mean_charges_e": {"Ca": 1.31, "Ag": -0.4, "In": -0.15}, "mean_basin_volumes_Å3": {"Ca": 14.7, "Ag": 24.0, "In": 27.2}}, "structure": {"cell": {"a": 7.605, "b": 10.848, "c": 4.888}, "sites": [["Ca", "2a", 0, 0, 0], ["Ag", "2b", 0.5, 0, 0], ["In", "4e", 0.25, 0.25, 0], ["In", "4h", 0.3001, 0, 0.5], ["In", "4j", 0, 0.212, 0.5]], "relaxed_in": "r²SCAN", "starting_structure": "a calculated one from the Alexandria database"}, "ground_state": {"method": "r²SCAN", "program": "our DFT code", "energy_above_hull_meV_per_atom": 82, "magnetic_order": "none"}, "run_times": {"this_property": ["Our DFT code, r²SCAN single point with Bader charges (8 atoms, 480 k-points): 50 s on 4 vCPUs (Intel Xeon)."]}}